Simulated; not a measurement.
{"formula": "ZrGaAl6", "space_group": "Cmmm", "property": "orbital make-up of the electronic states", "method": {"name": "r²SCAN, with Löwdin's projections of the states", "program": "our DFT code", "known_error": "In our tests on 61 crystals, our DFT code and VASP agreed within 0.05 eV on a centre and 1 point on a share nine times in ten, but another choice of orbitals often changes a share by 10 to 60% of itself, and typically moves a centre by 0.1 eV, or by 0.3 for an early metal's d and 0.7 for a metal's p."}, "notes": ["Our DFT code projects the states on free atoms' orbitals, made orthogonal by Löwdin's method, and our own script averages over energy, so counts and shares are approximate.", "A shell's centre is the mean energy of the middle 80% of its filled states, over all its element's atoms, and its marks are the means around their 10% and 90% points. Its count includes its share of the bonds, so a formally empty shell has one too.", "Energies are from the Fermi level, and states are counted down to −17 eV. A shell may have gaps between its marks, so its centre is a mean and needn't be a level. Weight in a distant band can pull a mark far out, and the centre too.", "Densities of states are of both spins, and are converged to about 5%, except beside narrow peaks and in dips. Those at the Fermi level are averaged over about 0.1 eV, so beside a steep edge they take in its tail.", "The rest of the states lies in shells that aren't named, such as most elements' outer s, or in no orbital, as between the atoms. Most metals' empty p shells aren't projected on, so their neighbours' counts and shares take in part of that weight."], "caution": "The crystal's structure or ground state is in some doubt; see the notes after the results.", "values": {"filled_shells": {"Zr 4d": {"electrons_per_atom": 3.6, "centre_eV": -2.23, "lower_mark_eV": -5.6, "upper_mark_eV": -0.4}, "Ga 4s": {"electrons_per_atom": 1.1, "centre_eV": -6.3, "lower_mark_eV": -10.1, "upper_mark_eV": -1.6}, "Ga 4p": {"electrons_per_atom": 2.1, "centre_eV": -4.02, "lower_mark_eV": -8.2, "upper_mark_eV": -0.8}, "Al 3p": {"electrons_per_atom": 2.0, "centre_eV": -4.06, "lower_mark_eV": -8.5, "upper_mark_eV": -0.9}}, "states_at_the_fermi_level_per_eV_per_atom": 0.37, "mean_states_per_eV_per_atom_in_ranges_from_the_fermi_level": {"−1.5 to 0 eV": 0.4, "−0.3 to 0 eV": 0.38, "0 to 0.3 eV": 0.4, "0 to 1.5 eV": 0.38}, "shares_at_the_fermi_level_percent": {"Al 3p": 43, "Zr 4d": 31, "Ga 4p": 10, "Ga 4s": 2, "the rest": 14}, "states_at_the_fermi_level_per_eV_per_atom_of_its_element": {"Zr 4d": 0.93, "Ga 4s": 0.06, "Ga 4p": 0.29, "Al 3p": 0.21}}, "structure": {"cell": {"a": 5.938, "b": 9.453, "c": 4.832}, "sites": [["Zr", "2a", 0, 0, 0], ["Ga", "2b", 0.5, 0, 0], ["Al", "4e", 0.25, 0.25, 0], ["Al", "4h", 0.2823, 0, 0.5], ["Al", "4j", 0, 0.2245, 0.5]], "relaxed_in": "r²SCAN", "starting_structure": "a calculated one from the Alexandria database"}, "ground_state": {"method": "r²SCAN", "program": "our DFT code", "energy_above_hull_meV_per_atom": 121, "magnetic_order": "antiferromagnetic", "kind_of_order_is_decided_in_this_method": false}, "notes_on_the_results": {"notes": ["Within 1.5 eV of the Fermi level the density of states, per eV and atom and averaged over about 0.1 eV, is highest (0.53) at the upper end of that range. Within 1.5 eV of the Fermi level it is lowest (0.25) at +0.50 eV.", "The remaining notes are on the crystal's structure and ground state.", "The magnetic order is undecided, since the lowest states are too close to rank with confidence. DFT often gives a metal weak moments that the real one lacks, so this one's may not be real."]}, "run_times": {"this_property": ["Our DFT code, r²SCAN single point with density of states (16 atoms, 224 k-points, 1,176-point k-mesh for the density of states, spin-polarised): 2.5 min on 16 vCPUs (Intel Xeon)."]}}